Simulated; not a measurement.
{"formula": "Dy2Co3Si5", "space_group": "Ibam", "property": "electric field gradients and quadrupole couplings", "method": {"name": "r²SCAN", "program": "our DFT code", "known_error": "In our tests on 74 crystals, none a known magnet or with a U, 83 quadrupole couplings lay typically 10% from the measured ones, but small ones can be far off, and in four salts with nearly degenerate d orbitals Fe's Mössbauer splittings were mostly 1.6 to 3 times too large."}, "notes": ["The gradients are for atoms at rest. Vzz is the tensor's principal value of largest size. A coupling is the size of eQVzz/h, for the isotope's tabulated quadrupole moment Q (Stone, IAEA, INDC(NDS)-0833, 2021). A site's number counts its element's sites in the structure's order.", "The gradients are those of the magnetic state, whose order, uneven filling of the orbitals or slight distortion can give a site a gradient or an asymmetry that the structure's symmetry forbids. Where it makes a site's atoms differ, the largest is given. An NQR line leaves out the hyperfine field of that order, which would split it.", "In our tests on five metals of lanthanides with 4f in the core, each relaxed in both codes, our DFT code's and VASP's gradients at atoms other than the lanthanide and Pt differed by up to a quarter, and small ones and their asymmetries by more.", "Any hyperfine field from the 4f moments of Dy is left out.", "The remaining notes are on the crystal's structure and ground state.", "Dy is calculated as trivalent, with its 4f electrons held in the core, so their moment and levels are left out. Its PAW file is pslibrary's, regenerated with an added f projector that was set by agreement with VASP.", "r²SCAN can give a metal moments that are too large, or that the real one lacks, and can choose the wrong order."], "caution": "Some of these results are doubtful; see the notes after them.", "values": {"sites": {"Dy": {"Vzz_1e21_V_per_m2": null}, "Co1": {"Vzz_1e21_V_per_m2": 3.78, "asymmetry": 0.74, "Vzz_axis": "along b (towards a neighbouring Si)", "isotope": "59Co", "quadrupole_coupling_size_MHz": 38.4, "highest_NQR_line_MHz": 7.74}, "Co2": {"Vzz_1e21_V_per_m2": -0.95, "asymmetry": 0.71, "Vzz_axis": "towards a neighbouring Si", "isotope": "59Co", "quadrupole_coupling_size_MHz": 9.68, "highest_NQR_line_MHz": 1.96}, "Si1": {"Vzz_1e21_V_per_m2": 2.32, "asymmetry": 0.18}, "Si2": {"Vzz_1e21_V_per_m2": 2.99, "asymmetry": 0.84}, "Si3": {"Vzz_1e21_V_per_m2": -3.96, "asymmetry": 0.18}}}, "structure": {"cell": {"a": 9.438, "b": 11.209, "c": 5.519}, "sites": [["Dy", "8j", 0.234, 0.3663, 0], ["Co", "4a", 0, 0, 0.25], ["Co", "8j", 0.1089, 0.6379, 0], ["Si", "4b", 0.5, 0, 0.25], ["Si", "8g", 0, 0.2278, 0.25], ["Si", "8j", 0.1569, 0.1006, 0]], "relaxed_in": "r²SCAN", "starting_structure": "a calculated one from the Materials Project"}, "ground_state": {"method": "r²SCAN", "program": "our DFT code", "energy_above_hull_meV_per_atom": 0, "magnetic_order_without_4f_moments": "ferromagnetic"}, "notes_on_the_results": {"notes": ["In 10²¹ V/m², Vzz comes out as +3.53 (asymmetry 0.15) at Dy. That isn't given as a value, since the 4f electrons are frozen as a round shell, which leaves out their own gradient.", "By Löwdin's projections, Co1's d orbitals hold 8.00 electrons, and dxy + dx²−y² − (dxz + dyz)/2 − dz² is +0.08, with z along the axis of Vzz; Co2's d orbitals hold 8.07 electrons, and dxy + dx²−y² − (dxz + dyz)/2 − dz² is −0.05, with z along the axis of Vzz. These counts move charge from anions to cations, so they compare only between sites with like neighbours, and to about 0.03 electron. A positive imbalance makes Vzz more positive, but uneven p orbitals, which aren't counted, often outweigh it.", "At Si1, Si2 and Si3, a coarser mesh of k-points may change the gradient by up to a quarter, or by 0.04 × 10²¹ V/m² where it is small.", "Where the asymmetry is near 1, Vzz's sign and axis say little."]}, "run_times": {"this_property": ["Our DFT code, r²SCAN single point with electric field gradients, 2 runs (20 atoms, spin-polarised): 55 s (360 k-points) and 2.3 min (720 k-points) on 16 vCPUs (AMD EPYC).", "Our DFT code, r²SCAN single point (20 atoms, 384 k-points, spin-polarised): 1.7 min on 16 vCPUs (AMD EPYC).", "Together these used 78 vCPU-minutes."]}}